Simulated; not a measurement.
{"formula": "Co2MnTi3(PO4)6", "space_group": "P1", "property": "relaxed structure and formation energy", "method": {"name": "r²SCAN+U (U = 2.3 eV on Co, 1.7 eV on Mn and 1.4 eV on Ti)", "program": "dft", "known_error": "On oxides and halides with a U in our tests, it missed measured formation enthalpies by 0.03 eV per atom and volumes by 1% on average. Its competing phases and elements may have used any of our builds. Put on one zero, their energies agreed within 0.13 meV per atom in nine of ten, but about one magnetic run in fifty ended in another state."}, "notes": ["A learned potential took the relaxation's first steps, and DFT finished it. No distortion of lower symmetry was looked for, except any that an order of spins or orbitals brings, so the crystal may be unstable against one.", "The hull is built from a list of measured and predicted phases of these elements, in the same method. Most of those were relaxed by a learned potential and then loosely by DFT, which in a few left the potential's cell as it was.", "The energies of the metals with a U, and of O₂, F₂ and Cl₂, each have a shift that is fitted to measured formation enthalpies.", "A label such as Co1 counts that element's sites, in the structure's order.", "The formation energy is relative to Co's fitted energy, Mn's fitted energy, Ti's fitted energy, black P (measured enthalpies usually start from red P or else from white P, which lies higher) and O₂'s fitted energy.", "Its gap is called direct or indirect in the zone of the magnetic cell, which is twice as large as the crystal's primitive cell and folds its bands.", "In our tests on oxides, the gap in r²SCAN with a U missed measured ones by 0.5 eV on average, and was about as often too wide as too narrow.", "r²SCAN+U can choose the wrong magnetic order, or give one to a crystal that really has none.", "With a U, an order of the d orbitals can distort a crystal far more than it really does."], "caution": "Some of these results are doubtful; see the notes after them.", "structure": {"cell": {"a": 8.459, "b": 8.462, "c": 8.462, "alpha": 61.05, "beta": 61.16, "gamma": 61.14}, "sites": [["Co", "1a", 0, 0, 0], ["Co", "1a", 0.5, 0.4993, 0.4979], ["Mn", "1a", 0.1427, 0.1432, 0.1393], ["Ti", "1a", 0.3508, 0.3528, 0.3496], ["Ti", "1a", 0.644, 0.645, 0.6418], ["Ti", "1a", 0.8548, 0.8555, 0.8533], ["P", "1a", 0.0444, 0.4588, 0.7396], ["P", "1a", 0.2443, 0.9481, 0.5457], ["P", "1a", 0.4566, 0.743, 0.0416], ["P", "1a", 0.5473, 0.2454, 0.9457], ["P", "1a", 0.7419, 0.0455, 0.4547], ["P", "1a", 0.9463, 0.5468, 0.2429], ["O", "1a", 0.0008, 0.62, 0.8071], ["O", "1a", 0.0402, 0.2684, 0.8939], ["O", "1a", 0.0844, 0.9426, 0.7424], ["O", "1a", 0.1151, 0.4923, 0.3073], ["O", "1a", 0.1833, 0.9711, 0.3962], ["O", "1a", 0.2422, 0.4437, 0.581], ["O", "1a", 0.2667, 0.8985, 0.0364], ["O", "1a", 0.3087, 0.1167, 0.4918], ["O", "1a", 0.3983, 0.1855, 0.966], ["O", "1a", 0.4056, 0.7518, 0.5766], ["O", "1a", 0.4395, 0.5851, 0.2396], ["O", "1a", 0.492, 0.3094, 0.1148], ["O", "1a", 0.5244, 0.6553, 0.8889], ["O", "1a", 0.5796, 0.4068, 0.7499], ["O", "1a", 0.5841, 0.2437, 0.4387], ["O", "1a", 0.6183, 0.8099, 0.9985], ["O", "1a", 0.6537, 0.8932, 0.5215], ["O", "1a", 0.7433, 0.0846, 0.9421], ["O", "1a", 0.7506, 0.5777, 0.4047], ["O", "1a", 0.809, 0.001, 0.6166], ["O", "1a", 0.8918, 0.5276, 0.6509], ["O", "1a", 0.8964, 0.0419, 0.2642], ["O", "1a", 0.9414, 0.7434, 0.0828], ["O", "1a", 0.9675, 0.398, 0.1825]], "relaxed_in": "r²SCAN+U (U = 2.3 eV on Co, 1.7 eV on Mn and 1.4 eV on Ti)", "before_relaxation": {"source": "a calculated one from the Materials Project", "space_group": "R3", "cell": {"a": 8.676, "c": 20.852}, "sites": [["Co", "3a", 0, 0, 0], ["Co", "3a", 0, 0, 0.4971], ["Mn", "3a", 0, 0, 0.1409], ["Ti", "3a", 0, 0, 0.3491], ["Ti", "3a", 0, 0, 0.6422], ["Ti", "3a", 0, 0, 0.8526], ["P", "9b", 0.0345, 0.6686, 0.9122], ["P", "9b", 0.0422, 0.3706, 0.4123], ["O", "9b", 0.0022, 0.8122, 0.3053], ["O", "9b", 0.003, 0.1905, 0.8064], ["O", "9b", 0.0147, 0.8368, 0.922], ["O", "9b", 0.0248, 0.1837, 0.4207], ["O", "9b", 0.123, 0.6705, 0.8508], ["O", "9b", 0.1602, 0.4712, 0.7334], ["O", "9b", 0.1627, 0.4688, 0.3543], ["O", "9b", 0.1648, 0.6743, 0.2436]]}}, "values": {"formation_energy_eV_per_atom": -2.577, "energy_above_hull_meV_per_atom": 29, "band_gap_eV": 1.17, "gap_is_direct": false, "least_direct_gap_eV": 1.19, "density_g_per_cm3": 3.35, "volume_Å3_per_atom": 12.2, "magnetic_order": "antiferromagnetic", "kind_of_order_is_decided_in_this_method": true, "net_moment_μB_per_formula_unit": 0.0, "dimensions_of_bonding": 3, "is_polar": true, "nearest_neighbours_Å": {"P–O": 1.48, "Ti–O": 1.86, "Mn–O": 2.03, "Co–O": 2.11}, "neighbours": {"Co1": "6 O (2 at 2.11, 1 at 2.13 and 3 at 2.16 Å) [CoO₆ octahedron, angles 72 to 104°]", "Co2": "6 O at 2.16 to 2.21 Å", "Mn": "6 O (3 at 2.03, 1 at 2.21 and 2 at 2.22 Å) [MnO₆ octahedron, angles 78 to 104°]", "Ti1 and Ti3": "6 O at 1.87 to 2.08 Å [TiO₆ octahedron, uneven bonds, angles 76 to 98°]", "Ti2": "6 O (3 at 1.86, 2 at 2.00 and 1 at 2.01 Å) [TiO₆ octahedron, angles 80 to 97°]", "P1, P2, P3, P4, P5 and P6": "4 O at 1.48 to 1.56 Å", "O1, O4, O8, O12, O13, O16, O17, O20 and O21": "1 P at 1.53 to 1.56 Å and 1 Ti at 1.86 to 1.89 Å (P–O–Ti 153 to 158°)", "O2, O7 and O22": "1 P at 1.51 Å, 1 Co at 2.11 to 2.13 Å and 1 Mn at 2.21 to 2.22 Å", "O3, O6, O10, O11, O14, O15, O18, O19 and O23": "1 P at 1.55 to 1.56 Å, 1 Ti at 2.00 to 2.08 Å and 1 Co at 2.16 to 2.21 Å", "O5, O9 and O24": "1 P at 1.48 Å and 1 Mn at 2.03 Å (P–O–Mn 144 to 145°)"}, "shortest_distances_of_other_pairs_Å": {"Co–Mn": 2.91, "Co–Ti": 2.97}, "lowest_mixture_of_other_formulas": [{"formula": "MnTi4(PO4)6", "space_group": "R-3", "share_of_atoms": 0.729, "formation_energy_eV_per_atom": -2.8, "structure_is_from": "the Materials Project"}, {"formula": "Co3(PO4)2", "space_group": "P2_1/c", "share_of_atoms": 0.181, "formation_energy_eV_per_atom": -2.041, "structure_is_from": "the Materials Project"}, {"formula": "Co2Mn(PO4)2", "space_group": "P2_1/c", "share_of_atoms": 0.09, "formation_energy_eV_per_atom": -2.178, "structure_is_by_analogy": true}], "energy_above_that_mixture_meV_per_atom": 29}, "notes_on_the_results": {"notes": ["The crystal's structure is within 0.1 Å of space group R3.", "The crystal's relaxation began in space group R3 with 36 atoms in the primitive cell, and didn't keep that symmetry.", "Through its 6 O, Co1 shares faces with 1 Mn and 1 Ti, and corners with 6 P. Through its 6 O, Co2 shares faces with 2 Ti, and corners with 6 P. Through its 6 O, Mn shares a face with 1 Co, and corners with 6 P. Through its 6 O, each Ti shares a face with 1 Co, and corners with 6 P. Through its 4 O, each P shares corners with 2 Co, 1 Mn and 3 Ti.", "No other structure of this formula was found to lie lower.", "Occupations of the d shells' natural orbitals, out of 1 for each spin, with U = 2.3 eV on Co and 1.7 eV on Mn and 1.4 eV on Ti: Co1, majority 1.00 × 3, 0.99 × 2 and minority 1.00, 0.99, 0.09 × 2, 0.03; Co2, majority 1.00 × 4, 0.99 and minority 1.00, 0.99, 0.09 × 2, 0.02; Mn, majority 1.00 × 2, 0.99 × 3 and minority 0.08 × 2, 0.03 × 2, 0.02; Ti1, 0.27, 0.26, 0.18 × 2, 0.15 in both spins. Other sites are left out.", "The electrons with a U may settle in several states, and this is the lowest that a search found in this cell. The orbitals with a U have less symmetry than the starting structure, and the atoms were free to follow."]}, "run_times": {"relaxation_and_ground_state": ["The learned potential PET-OMat, first guess at the structure, which DFT may not use (36 atoms): 16 s on 4 vCPUs (AMD EPYC).", "r²SCAN+U single point (36 atoms, 3×3×3 k-mesh, spin-polarised): 44 s on 16 vCPUs (AMD EPYC).", "r²SCAN+U search for the lowest filling of the orbitals, 2 runs (36 atoms, spin-polarised, light settings): 23 min (8 k-points) and 33 min (9 k-points) on 4 vCPUs (Intel Xeon).", "r²SCAN+U search for the lowest filling of the orbitals (72 atoms, 4 k-points, spin-polarised, light settings): 53 s on 16 vCPUs (AMD EPYC).", "r²SCAN+U single point (36 atoms, 3×3×3 k-mesh, spin-polarised): 41 s on 16 vCPUs (AMD EPYC).", "r²SCAN+U single point, 9 runs (36 atoms, 3×3×3 k-mesh, spin-polarised): from 43 s (light settings) to 6.0 min on 4 vCPUs, summing to 21 min.", "r²SCAN+U relaxation (36 atoms, 3×3×3 k-mesh, spin-polarised, 7 steps): 6.7 min on 4 vCPUs (Intel Xeon 6975P-C).", "r²SCAN+U relaxation, 5 runs (36 atoms, spin-polarised): from 86 s (3×3×3 k-mesh, 5 steps) to 2.9 min (120 k-points, 3 steps) on 16 vCPUs (AMD EPYC), summing to 11 min.", "r²SCAN+U single point, 34 runs (spin-polarised, light settings): from 19 s (36 atoms, 24 k-points) to 79 s (72 atoms, 12 k-points) on 16 vCPUs (AMD EPYC), summing to 26 min.", "r²SCAN+U relaxation (72 atoms, 60 k-points, spin-polarised, 3 steps): 3.9 min on 16 vCPUs (AMD EPYC).", "r²SCAN+U single point with band energies, 2 runs (72 atoms, 60 k-points, spin-polarised): 5.3 min (bands at 51 k-points) and 6.8 min (bands at 95 k-points) on 16 vCPUs (AMD EPYC).", "Together these used 20 vCPU-hours."]}}